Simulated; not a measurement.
{"formula": "Zn4SeS3", "space_group": "P-43m", "property": "a dopant's or impurity's charge states, levels and formation energy", "of": {"defect": "Cl on S's site"}, "series": ["Guests on S's site in Zn4SeS3 (P-43m)", "Cl on S's site in different crystals"], "results": {"r²SCAN": {"method": {"name": "r²SCAN supercell at one k-point, searched from several starting structures in PBEsol, corrected for its size, and set against HSE06's band edges, with the energies of the states that are stable or nearly so from a larger supercell of 96 atoms", "program": "VASP 6.6.1 for the supercells and the alignment of the band edges, and our DFT code for the host's permittivities, gap in HSE06 and competing phases, with our own scripts for the search, the relaxations and the size correction", "known_error": "As it's run here, 16 levels of single donors were 0.12 eV from measured ones on average, or 39% of their mean depth. It gave no value for 4 more, which may be the harder ones. The tests of the method as it's run here weren't blind: the calculation, and our rules for which values count, were refined after results on those cases had been seen, though nothing was fitted to them. With earlier builds and no larger supercell, a blind test missed our pass mark on 20 donors, whose depths were 0.15 eV from measured ones on average (75% of the mean depth). Formation energies were checked only for 8 interstitial 3d metals in Si, and were 0.43 eV (16%) from measured ones on average, and mostly too low.", "formation_energies": "They are VASP's, all lowered by 0.01 eV, which is our DFT code's difference from it on single points at a charge of +1, each with its own elements. That is because VASP's PAW files here are lighter."}, "values": {"host_band_gap_in_HSE06_eV": 3.03, "stable_charges": [1, -1], "transition_levels": [{"charges": "+1/-1", "above_valence_band_eV": 2.87, "below_conduction_band_eV": 0.16}], "formation_energy_with_fermi_level_at_valence_band_top_eV": {"+1": -1.34, "-1": 4.4}, "formation_energy_with_fermi_level_in_mid_gap_eV": 0.17, "growth_for_these_energies": {"favours_the_defect": "most", "chemical_potentials_from_elements_at_0_K_eV": {"Cl": -2.07, "S": -1.97}, "in_equilibrium_with": ["the phases into which the crystal would decompose, in its place", "elemental Zn", "solid ZnS from the Materials Project", "solid ZnCl₂ from the Materials Project"]}}, "bader_charges": {"method": "Bader's partition of r²SCAN's density in our DFT code, on VASP's structures and spins, in units of e. They are usually much smaller than formal charges.", "by_the_cell's_charge": {"+1": {"guest": -0.66, "atom_that_it_replaces": -0.97, "nearest_neighbours": [{"element": "Zn", "count": 4, "mean_charge": 0.96, "in_the_perfect_crystal": 0.93}]}, "−1": {"guest": -0.69, "atom_that_it_replaces": -0.97, "nearest_neighbours": [{"element": "Zn", "count": 2, "mean_charge": 0.96, "in_the_perfect_crystal": 0.93}]}}}, "second_code": {"method": "Our DFT code repeated the stable states in r²SCAN as single points on VASP's structures and spins, with its own PAW files and its own energies of the elements. It then searched each for a lower electronic state, with the spin free and the atoms held. The structures, the band edges, any change in a larger supercell and any hydrogen-like estimate are taken from the first calculation, so those aren't checked.", "levels_above_valence_band": {"(+1/−1)": {"VASP_eV": 2.87, "dft_eV": 2.88, "difference_as_percent_of_the_gap": 0.0}}, "formation_energy_from_the_elements_in_mid_gap": {"VASP_eV": 0.08, "dft_eV": 0.07}, "search_by_charge": {"+1": "It found no state more than 0.05 eV lower.", "−1": "It found no state more than 0.05 eV lower."}}, "g0w0": {"method": "Our DFT code ran G₀W₀ from r²SCAN, without spin–orbit coupling, on the host's own cell, with a k-mesh of 3×3×3, and on the defect's closed shells, with the supercell's 48 sites and one k-point. A closed shell's quasiparticle gives the level with the atoms held, and our own code corrects that for the cell's size, taking its charge as a point. VASP's energy of the relaxation that follows is added where an electron leaves, and subtracted where one arrives. A level that takes several electrons at once is the mean of its steps. These levels weren't converged in the cell's size or checked against measurements, and a d or f level can depend strongly on the functional from which G₀W₀ starts.", "host's_gap_eV": 3.4, "levels": {"(+1/−1)": {"r²SCAN's_level_as_percent_of_HSE06's_gap": 95, "G₀W₀'s_level_above_its_valence_band_eV": 3.19, "as_percent_of_its_gap": 94, "steps": [{"from_charge": 1, "to_charge": 0, "G₀W₀'s_level_with_the_atoms_held_eV": 4.29, "r²SCAN's_relaxation_energy_eV": 0.54, "change_in_a_larger_supercell_eV": -0.03}, {"from_charge": -1, "to_charge": 0, "G₀W₀'s_level_with_the_atoms_held_eV": 1.94, "r²SCAN's_relaxation_energy_eV": 0.74, "change_in_a_larger_supercell_eV": -0.02}]}}}}, "HSE06": {"method": {"name": "HSE06 supercell at one k-point, with the atoms relaxed from where r²SCAN left them after a search in PBEsol, and corrected for its size, with r²SCAN's changes of energy in a larger supercell of 96 atoms", "program": "Our DFT code, after the semilocal runs in VASP 6.6.1, with our own scripts for the search, the relaxations and the size correction", "known_error": "As it's run here, 19 levels of single donors were 0.10 eV from measured ones on average, or 32% of their mean depth. It gave no value for 1 more, which may be the harder ones. The tests of the method as it's run here weren't blind: the calculation, and our rules for which values count, were refined after results on those cases had been seen, though nothing was fitted to them. With an earlier build of VASP, no larger supercell and the atoms held, a blind test missed our pass mark on 20 donors, whose depths were 0.13 eV from measured ones on average (59% of the mean depth)."}, "values": {"host_band_gap_eV": 3.03, "stable_charges": [1, -1], "further_charges_may_be_stable": true, "transition_levels": [{"charges": "+1/-1", "above_valence_band_eV": 2.96, "below_conduction_band_eV": 0.07}]}}, "DD-RSH-CAM": {"method": {"name": "DD-RSH-CAM supercell at one k-point, with the atoms relaxed from where r²SCAN left them after a search in PBEsol, and corrected for its size, with r²SCAN's changes of energy in a larger supercell of 96 atoms", "program": "Our DFT code, after the semilocal runs in VASP 6.6.1, with our own scripts for the search, the relaxations and the size correction", "known_error": "As it's run here, 20 levels of single donors were 0.15 eV from measured ones on average, or 50% of their mean depth, and mostly too deep. The tests of the method as it's run here weren't blind: the calculation, and our rules for which values count, were refined after results on those cases had been seen, though nothing was fitted to them. With an earlier build of VASP, no larger supercell and the atoms held, a blind test missed our pass mark on 17 donors, whose depths were 0.19 eV from measured ones on average (79% of the mean depth)."}, "values": {"host_band_gap_eV": 3.71, "stable_charges": [1, -1], "transition_levels": [{"charges": "+1/-1", "above_valence_band_eV": 3.42, "below_conduction_band_eV": 0.29}]}}}, "agreement": "The functionals r²SCAN, HSE06 and DD-RSH-CAM agree that this defect can turn positive (a donor level) or negative (an acceptor level), and that it is stable at a charge of +1 and −1. A level counts here however deep it is, and needn't dope the crystal. Further charges may be stable in HSE06. The one level that can be compared is (+1/−1): r²SCAN, HSE06 and DD-RSH-CAM put it 95%, 98% and 92% of the way up their gaps, and differ by 6% of the gap. These results aren't independent: the hybrids start from r²SCAN's structures and spins, or from each other's, and try no other charge, and r²SCAN takes HSE06's band edges.", "formation_energy_from_the_elements_in_mid_gap": {"about": "The guest comes from its element at 0 K, and any atom that it replaces returns to its own, so no compound limits their chemical potentials. The Fermi level is in the middle of HSE06's gap, and each method has its own lowest charge there. The elements have r²SCAN's structures and magnetic orders in each method, but for weak moments and moves worth under 0.05 eV, and any change that r²SCAN found in a larger supercell is added in each. Unless it's noted otherwise, the r²SCAN and rev-vdW-DF2 values are VASP's, shifted by our DFT code's difference from it on single points in r²SCAN. The HSE06 value comes from the same code and supercells as its levels, with no dispersion forces. The rev-vdW-DF2 value comes from single points in VASP on r²SCAN's structures and spins, at each charge within 0.5 eV of the lowest in r²SCAN. HSE06's and rev-vdW-DF2's formation energies haven't been checked against measurements.", "r²SCAN": {"program": "VASP, shifted towards our DFT code", "charge": 1, "energy_eV": 0.07}, "HSE06": {"program": "our DFT code", "charge": 1, "energy_eV": 0.14, "by_charge_with_fermi_level_at_valence_band_top_eV": {"+1": -1.38, "−1": 4.54}}, "rev-vdW-DF2": {"program": "VASP, shifted towards our DFT code", "charge": 1, "energy_eV": 0.03}, "agreement": {"on_the_sign": "too near zero to tell", "spread_eV": 0.11}}, "explaining_quantities": {"about": "These are for the first supercell, and the charges that came out stable, except those whose energy is only an estimate. Each functional relaxes from the last one's structure, and stops once it's predicted to gain under 8 meV more (16 in r²SCAN, after its first step), so distances may be a few hundredths of an Å off its own minimum, or still the last one's. One k-point can split bonds that should be equal, by as much as 6% for a soft centre in a narrow gap, and so a splitting of that size doesn't show a real distortion. A guest's move off its site may be false too. Orbitals are Kohn–Sham ones at the supercell's one k-point, which misses the band edges, and count from that functional's own valence-band top with no correction for the cell's charge, so they aren't transition levels. The nearest atoms needn't all be bonded.", "host_band_edges_on_r²SCAN's_structure_with_the_mean_potentials_aligned": {"r²SCAN": {"valence_band_top_eV": 0.0, "conduction_band_bottom_eV": 2.4}, "HSE06": {"valence_band_top_eV": -0.42, "conduction_band_bottom_eV": 2.62}}, "host_static_permittivity_in_r²SCAN_principal_values": [8.8, 8.8, 8.8], "r²SCAN": {"moments_and_shares": "within VASP's atomic spheres", "nearest_atoms_of_the_replaced_atom_Å": {"Zn": [2.34, 2.34, 2.34, 2.34]}, "by_charge": {"+1": {"no_atom_moved_in_this_functional": true, "nearest_atoms_Å": {"Zn": [2.57, 2.57, 2.59, 2.6]}, "guest_off_its_site_Å": 0.01, "largest_move_of_a_host_atom_Å": 0.25, "the_cell's_moment_μB": 0, "highest_filled_orbital": {"eV": -0.56, "percent_on_the_guest": 0}, "lowest_empty_orbital": {"eV": 3.54, "percent_on_the_guest": 6}}, "-1": {"no_atom_moved_in_this_functional": true, "nearest_atoms_Å": {"Zn": [2.31, 2.31, 2.89, 2.91]}, "guest_off_its_site_Å": 0.85, "largest_move_of_a_host_atom_Å": 0.79, "the_cell's_moment_μB": 0, "highest_filled_orbital": {"eV": 1.39, "percent_on_the_guest": 10}, "lowest_empty_orbital": {"eV": 3.78, "percent_on_the_guest": 1}}}}, "HSE06": {"moments_and_shares": "Hirshfeld's and Voronoi's, in our DFT code", "nearest_atoms_of_the_replaced_atom_Å": {"Zn": [2.34, 2.34, 2.34, 2.34]}, "by_charge": {"+1": {"no_atom_moved_in_this_functional": true, "nearest_atoms_Å": {"Zn": [2.57, 2.57, 2.59, 2.6]}, "guest_off_its_site_Å": 0.01, "largest_move_of_a_host_atom_Å": 0.25, "the_cell's_moment_μB": 0, "highest_filled_orbital": {"eV": -0.59, "percent_on_the_guest": 0}, "lowest_empty_orbital": {"eV": 4.22, "percent_on_the_guest": 8}}, "-1": {"nearest_atoms_Å": {"Zn": [2.3, 2.31, 2.91, 2.93]}, "guest_off_its_site_Å": 0.87, "largest_move_of_a_host_atom_Å": 0.79, "the_cell's_moment_μB": 0, "highest_filled_orbital": {"eV": 1.55, "percent_on_the_guest": 8}, "lowest_empty_orbital": {"eV": 4.44, "percent_on_the_guest": 2}}}}, "DD-RSH-CAM": {"moments_and_shares": "Hirshfeld's and Voronoi's, in our DFT code", "nearest_atoms_of_the_replaced_atom_Å": {"Zn": [2.34, 2.34, 2.34, 2.34]}, "by_charge": {"+1": {"nearest_atoms_Å": {"Zn": [2.54, 2.55, 2.56, 2.56]}, "guest_off_its_site_Å": 0.0, "largest_move_of_a_host_atom_Å": 0.22, "the_cell's_moment_μB": 0, "highest_filled_orbital": {"eV": -0.58, "percent_on_the_guest": 0}, "lowest_empty_orbital": {"eV": 4.86, "percent_on_the_guest": 8}}, "-1": {"nearest_atoms_Å": {"Zn": [2.3, 2.31, 2.9, 2.91]}, "guest_off_its_site_Å": 0.86, "largest_move_of_a_host_atom_Å": 0.76, "the_cell's_moment_μB": 0, "highest_filled_orbital": {"eV": 1.85, "percent_on_the_guest": 8}, "lowest_empty_orbital": {"eV": 5.11, "percent_on_the_guest": 2}}}}}, "structure": {"host": {"relaxed_in": "r²SCAN", "relaxed_by": "our DFT code", "cell": {"a": 5.459}, "sites": [["Zn", "4e", 0.2564, 0.2564, 0.2564], ["Se", "1a", 0, 0, 0], ["S", "3c", 0, 0.5, 0.5]], "starting_structure": "an ordered model of a disordered alloy, made by putting other elements into a structure from the Materials Project or the Crystallography Open Database and relaxing it with the learned potential PET-OMat"}, "defect_in_r²SCAN": {"supercell_vectors_Å": [[-5.459, -5.459, 5.459], [-5.459, 5.459, 5.459], [-5.459, 0.0, -10.918]], "the_16_nearest_atoms_from_the_guest_by_charge_Å": {"+1": [["Zn", 1.54, -1.45, -1.46], ["Zn", 1.54, 1.45, 1.46], ["Zn", -1.56, 1.46, -1.46], ["Zn", -1.57, -1.46, 1.47], ["Se", -0.04, -2.73, -2.72], ["Se", 0.02, -2.73, 2.73], ["Se", 0.0, 2.73, -2.73], ["Se", -0.03, 2.73, 2.73], ["S", 2.74, -2.74, 0.02], ["S", 2.74, 2.74, -0.02], ["S", 2.74, -0.02, 2.74], ["S", 2.74, 0.02, -2.74], ["S", -2.76, -0.02, -2.74], ["S", -2.76, 2.73, 0.02], ["S", -2.76, -2.74, -0.01], ["S", -2.76, 0.02, 2.74]], "-1": [["Zn", 0.94, 1.52, 1.46], ["Zn", 0.87, -1.5, -1.53], ["Zn", -2.65, -0.85, 0.81], ["Zn", -2.64, 0.86, -0.88], ["S", 2.01, -0.02, 2.78], ["S", 2.0, 0.03, -2.81], ["S", 2.02, -2.81, -0.03], ["S", 2.01, 2.84, -0.08], ["Se", -0.95, -2.52, 2.48], ["Se", -1.03, 2.54, -2.52], ["Zn", 3.26, -1.31, 1.27], ["Se", -0.81, 2.7, 2.65], ["Se", -0.91, -2.66, -2.67], ["Zn", 3.31, 1.46, -1.47], ["Zn", 0.45, 1.33, -4.02], ["Zn", 0.54, -1.39, 4.01]]}}}, "notes": {"on all the methods": ["Charges from +1 to −1 were calculated, in a supercell of 48 atoms whose images lie 9.5 Å apart. There, at one mean-value k-point, away from Γ, VASP relaxed 38 defect structures with PBEsol, and then, with r²SCAN, the best at each charge that the defect held. A relaxation stops, often at its first step in the second functional, once it is predicted to gain under 4 meV more in the first or 8 meV in the second (16 after its first step), and that gain is counted. One that runs out of steps may have up to 50 meV left. The size correction (after Kumagai and Oba) uses a static permittivity of 8.8. Of the structures in PBEsol, 28 began from random distortions, at charges of +1, 0 and −1. Where PBEsol left other forms near the best there, the lowest few were relaxed in r²SCAN too. Last, two in PBEsol began from the best structure of a nearby charge. That stage found no clearly lower state that is counted.", "Only the nearest neighbours are listed, so longer bonds may be left out.", "Every value leaves out spin–orbit coupling, which in r²SCAN narrows the host's gap by 0.05 eV (2%).", "The host was relaxed with its symmetry kept. On a coarser k-mesh that both codes took, VASP's gap with the supercell's PAW files differs from our DFT code's in HSE06 by −0.020 eV (−0.7%), and in DD-RSH-CAM by −0.018 eV (−0.5%).", "DD-RSH-CAM's share of exact exchange comes from the electronic permittivity in r²SCAN, and wasn't made self-consistent. Fitted to the screening in the random-phase approximation on r²SCAN's bands, its inverse range is 1.28 Å⁻¹.", "The search can still miss a lower structure. In 91 settled defects of a random sample, twelve further random starting structures at each charge that they held lowered the least energy at some Fermi level by over 0.1 eV in 11, in r²SCAN's first supercell. The median of those falls was 0.4 eV (17% of the gap), and the largest 1.9 eV. Counting unstable charges too, 27 of 424 states fell by over 0.1 eV. This record's values include no such further random structures.", "To scale any error here, 0.1 eV is 3.3% of this crystal's gap in HSE06. The tests and other runs of ours that the methods' notes cite mostly used earlier builds of the programs."], "on r²SCAN": ["Aligned by the mean electrostatic potential, HSE06's valence-band top lies 0.42 eV below r²SCAN's, and its conduction-band bottom 0.22 eV above r²SCAN's, whose gap is 2.40 eV with the supercell's settings. Unless it is said below, a deep level stays put while those edges move, so its depth changes by that edge's shift.", "With r²SCAN, VASP also relaxed the states that are stable or nearly so in a larger supercell, of 96 atoms whose images lie 13.4 Å apart, and corrected them likewise. That changed their energies by −0.01 eV at +1, −0.04 eV at 0 and −0.06 eV at −1. The results include those changes, while the structures are the first cell's. Any other charge takes the change of the nearest one that was repeated. Counting from the valence-band top, the first cell alone gave (+1/−1) at 2.90 eV.", "The level (+1/−1) takes more than one electron at once (negative U), and there the charge 0 lies 0.13 eV higher by a hydrogen-like estimate.", "At a charge of +1, it has 4 Zn at 2.57 to 2.60 Å, where S had 4 Zn at 2.34 Å. At a charge of −1, it has 2 Zn at 2.31 Å, where S had 4 Zn at 2.34 Å (of which 2 Zn are now 2.90 Å away), and lies 0.8 Å off the site, and 2 Zn atoms have moved 0.8 Å off their sites.", "These energies put the crystal 8 meV per atom above its competing phases of other formulas, which is within the functional's error, so it is taken as level with them, which narrows the chemical potentials' range or fixes them.", "Cl₂ is taken as no richer than at 1000 K and 1 bar, and all else is at 0 K. With the Fermi level less than 1.34 eV above the valence-band top its energy is below zero, so it would form until it had pushed the Fermi level back.", "HSE06 often makes so wide a gap too narrow, by a few tenths of an eV or, in the widest, by over 2 eV, so levels may lie further from one edge or both than is given, and one just inside the true gap may be missed. The edges' error also passes into the formation energies of charged states, and of those with a shallow or localised carrier.", "The chemical potentials rest on energies at 0 K in r²SCAN, by our DFT code, of the elements, the host and any competing phases, each relaxed within its symmetry and searched for lower magnetic states in small cells. Those phases were picked from lists of known and predicted crystals by earlier calculations and learned potentials' estimates, so one may have been missed. Unmeasured cells that seem to be only the host with a little of the guest weren't counted."], "on HSE06": ["Our DFT code then relaxed the perfect cell and three of the defect's structures in HSE06, on the same lattice. The perfect cell's atoms hardly moved. The valence-band top and the gap of 3.03 eV are HSE06's by our DFT code for the crystal's own cell, whose atoms were relaxed likewise, but on a k-mesh and with its symmetry kept. That hardly changed the gap.", "At each structure's end our DFT code searched for a lower electronic state, with the net spin free. The atoms were held in that search, so it can miss a state that is lower only once they have moved. For the states that count it found none more than 0.03 eV lower.", "With r²SCAN, VASP also relaxed the states that are stable or nearly so in a larger supercell, of 96 atoms whose images lie 13.4 Å apart, and corrected them likewise. That changed their energies by −0.01 eV at +1, −0.04 eV at 0 and −0.06 eV at −1. HSE06 wasn't run in that cell, and its energies at those charges are given the same changes. Any other charge takes the change of the nearest one that was repeated.", "As the Fermi level rises through the gap, the defect's charge goes from +1 to −1. (+1/−1) lies 2.96 eV above the valence-band top and 0.07 eV below the conduction-band bottom. It takes more than one electron at once, but there the charge 0 lies 0.04 eV higher by a hydrogen-like estimate, so near that a negative U isn't shown.", "Counting from the valence-band top, the study from r²SCAN's energies, in the same gap, has (+1/−1) at 2.87 eV.", "At a charge of +1, it has 4 Zn at 2.57 to 2.60 Å, where S had 4 Zn at 2.34 Å. At a charge of −1, it has 2 Zn at 2.31 Å, where S had 4 Zn at 2.34 Å (of which 2 Zn are now 2.92 Å away), and lies 0.9 Å off the site, and 2 Zn atoms have moved 0.8 Å off their sites.", "The defect's own relaxation in HSE06 gained 0.00 eV at +1, 0.01 eV at 0 and 0.01 eV at −1.", "The level (+1/−1) lies so near the conduction-band bottom that the charge −1 may not be stable. HSE06 often makes so wide a gap too narrow, by a few tenths of an eV or, in the widest, by over 2 eV, so levels may lie further from one edge or both than is given, and one just inside the true gap may be missed."], "on DD-RSH-CAM": ["Our DFT code then relaxed the perfect cell and three of the defect's structures in DD-RSH-CAM, on the same lattice. The perfect cell's atoms hardly moved. The valence-band top and the gap of 3.71 eV are DD-RSH-CAM's by our DFT code for the crystal's own cell, whose atoms were relaxed likewise, but on a k-mesh and with its symmetry kept. That widened the gap by 0.01 eV. DD-RSH-CAM's share of exact exchange falls from 100% at short range to 18% at long range, which is the inverse of the crystal's electronic permittivity, and is half way between at 0.4 Å.", "At each structure's end our DFT code searched for a lower electronic state, with the net spin free. The atoms were held in that search, so it can miss a state that is lower only once they have moved. For the states that count it found none more than 0.03 eV lower.", "With r²SCAN, VASP also relaxed the states that are stable or nearly so in a larger supercell, of 96 atoms whose images lie 13.4 Å apart, and corrected them likewise. That changed their energies by −0.01 eV at +1, −0.04 eV at 0 and −0.06 eV at −1. DD-RSH-CAM wasn't run in that cell, and its energies at those charges are given the same changes. Any other charge takes the change of the nearest one that was repeated.", "As the Fermi level rises through the gap, the defect's charge goes from +1 to −1. (+1/−1) lies 3.42 eV above the valence-band top and 0.29 eV below the conduction-band bottom. It takes more than one electron at once (negative U), and there the charge 0 lies 0.26 eV higher by a hydrogen-like estimate.", "Counting from the valence-band top, the study from r²SCAN's energies, in HSE06's gap of 3.0 eV, has (+1/−1) at 2.87 eV. That puts (+1/−1) 0.16 eV below HSE06's conduction-band bottom.", "At a charge of +1, it has 4 Zn at 2.55 Å, where S had 4 Zn at 2.34 Å. At a charge of −1, it has 2 Zn at 2.30 Å, where S had 4 Zn at 2.34 Å (of which 2 Zn are now 2.91 Å away), and lies 0.9 Å off the site, and 2 Zn atoms have moved 0.8 Å off their sites.", "The defect's own relaxation in DD-RSH-CAM gained 0.01 eV at +1, 0.01 eV at 0 and 0.03 eV at −1."]}, "run_times": ["HSE06 single point, with a search for lower states, in our DFT code (48 atoms): 348 s on 8 vCPUs (Intel Xeon).", "HSE06 relaxation, with a search for lower states, in our DFT code, 4 runs (48 atoms): 95 to 599 s each on 8 vCPUs (AMD EPYC, Intel Xeon).", "HSE06 band edges of the host in our DFT code, 2 runs (8 atoms): 11 s each on 16 vCPUs (AMD EPYC).", "HSE06 relaxation of the host's own cell in our DFT code (8 atoms): 12 s on 8 vCPUs (AMD EPYC).", "DD-RSH-CAM single point, with a search for lower states, in our DFT code (48 atoms): 465 s on 8 vCPUs (Intel Xeon).", "DD-RSH-CAM relaxation, with a search for lower states, in our DFT code, 4 runs (48 atoms): 240 to 826 s each on 8 vCPUs (Intel Xeon).", "DD-RSH-CAM band edges of the host in our DFT code, 2 runs (8 atoms): 13 to 14 s each on 16 vCPUs (AMD EPYC).", "DD-RSH-CAM relaxation of the host's own cell in our DFT code (8 atoms): 11 s on 8 vCPUs (AMD EPYC).", "HSE06 single point of a reference in our DFT code, 2 runs (2 to 32 atoms): 5 to 67 s each on 8 vCPUs (AMD EPYC).", "r²SCAN single point, with a search for lower states, in our DFT code, 3 runs (48 atoms): 29 to 97 s each on 8 vCPUs (AMD EPYC, Intel Xeon).", "r²SCAN single point of a reference in our DFT code, 2 runs (2 to 32 atoms): 7 s each on 8 vCPUs (AMD EPYC, Intel Xeon).", "G₀W₀ of the host in our DFT code (8 atoms): 8 s on 16 vCPUs (AMD EPYC).", "G₀W₀ of a doped supercell in our DFT code, 2 runs (48 atoms): 40 to 91 s each on 16 vCPUs (AMD EPYC)."]}